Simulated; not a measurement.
{"formula": "Ca3ScAl8", "space_group": "R3m", "property": "surface energy and work function", "of": {"face": "(0 1 -1 2)", "terminations": ["half a plane of Ca, with 2 Al at 0.57 Å beneath it as cut", "half a plane of Ca, with 6 Al at 1.71 Å beneath it as cut"]}, "method": {"name": "r²SCAN on a slab", "program": "dft", "known_error": "In our r²SCAN tests, work functions were 0.2 eV too low on average and up to 0.7 (37 faces of 16 crystals), and five elements' mean surface energies within 21% of measurement; compounds' are untested."}, "notes": ["The surface stress is rough: in our test on one face of a metal, it went from 0.8 to 1.9 N/m with the mesh and the thickness.", "The cut leaves half of one plane on each side, and a face that ends in a whole plane can have very different values.", "The cut breaks 28.0 Ca–Al (3.20 to 3.33 Å), 11.2 Al–Al (2.75 to 2.82 Å), 5.6 Sc–Al (3.24 to 3.26 Å), 3.7 Ca–Ca (3.41 Å) and 3.7 Ca–Sc (3.40 Å) bonds per nm², for the two new faces together.", "The slab's two sides differ, so its energy and stress are their means, and any pair of numbers is in the order of the terminations.", "The slab is bare and stoichiometric. A learned potential (PET-OMat) chose its cut and starting positions, from which r²SCAN relaxed it, with its middle held. A reconstruction may have been missed, and no other thickness was tried."], "values": {"mean_surface_energy_J_per_m2": 1.07, "work_function_eV": [3.21, 2.45], "mean_tensile_surface_stress_averaged_over_directions_N_per_m": 1.5, "outer_atoms_move_out_from_slab_middle_A": [{"Ca": 0.1}, {"Ca": -0.07}]}, "structure": {"cell": {"a": 5.566, "c": 27.252}, "sites": [["Ca", "3a", 0, 0, 0], ["Ca", "3a", 0, 0, 0.1253], ["Ca", "3a", 0, 0, 0.5008], ["Sc", "3a", 0, 0, 0.6256], ["Al", "3a", 0, 0, 0.3127], ["Al", "3a", 0, 0, 0.8128], ["Al", "9b", 0.1661, 0.8339, 0.8982], ["Al", "9b", 0.168, 0.832, 0.3941]], "relaxed_in": "r²SCAN", "starting_structure": "a calculated one from the Alexandria database", "slab": {"atoms": 36, "thickness_A": 13.6, "surface_cell": {"a": 5.57, "b": 9.64, "gamma": 90.0}}}, "ground_state": {"method": "r²SCAN", "program": "dft", "energy_above_hull_meV_per_atom": 27, "magnetic_order": "none"}, "notes_on_the_results": {"notes": ["Another cut of this face gives 1.05 J/m², as the mean of its two sides."]}, "run_times": {"this_property": ["The learned potential PET-OMat, first guess at the structure, which DFT may not use (12 atoms): 9 s on 4 vCPUs (Intel Xeon).", "The learned potential PET-OMat, screening and relaxations of candidate slabs, 3 runs (at most 112 atoms): from 49 s (1 face) to 6.1 min (12 faces) on 16 vCPUs, summing to 8.5 min.", "r²SCAN relaxation in a fixed cell, 6 runs (cell with vacuum): from 10 s (24 atoms, 49 k-points, 5 steps) to 2.3 min (48 atoms, 28 k-points, 5 steps) on 16 vCPUs, summing to 6.6 min.", "r²SCAN single point, 11 runs: from 21 s (24 atoms, 100 k-points, cell with vacuum) to 82 s (36 atoms, 60 k-points, cell with vacuum) on 16 vCPUs, summing to 9.3 min.", "Together these used 6.5 vCPU-hours.", "These runs were for 6 cuts of its faces together."]}}